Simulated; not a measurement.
{"step": "Ta(NH)I2* → Ta(HI)NI*", "face": "ε-TaN(10-11)", "about": "Part of a network of reactions for the thermal atomic layer deposition of TaN on itself. The slab was cut from the crystal at rev-vdW-DF2's lattice (a = 5.210, c = 2.913 Å), and is 9.2 Å thick, with its lowest 58% of atoms held and N outermost. In rev-vdW-DF2 it had the lowest surface energy of 12 endings with the film's own formula, of 4 low-index faces that aren't polar, each in its smallest cell. In rev-vdW-DF2's tests of this slab with Cl, CO and an adatom, a finer k-mesh than the energies' moved an energy of adsorption by up to 0.02 eV (0.7%), a wider cell (where the site was the same) by 0.006 eV (0.3%), and more held layers by 0.03 eV (1.1%), where the percentages are of those energies' mean size. Vibrations are taken on a rigid slab, so by the reduced mass the stretch of a bond to one of its N, other than H's, can be a quarter or more too low. The film is taken to be this form of the crystal, though it may grow in another, or be amorphous.", "method": "Plane-wave PAW DFT in our DFT code. rev-vdW-DF2 made the structures and vibrations, from starts that learned potentials proposed, and r²SCAN+rVV10, optB88-vdW and RPBE are single points on those structures. optB88-vdW is close kin to rev-vdW-DF2, so their agreement shows little, and RPBE has no dispersion, so it binds large fragments too weakly. A star marks what is adsorbed. Each fragment is alone in its cell on a clean face, where a film that grows is crowded and rough. Energies are electronic, with no zero-point energy unless they say so. The slab is Ta48N48, with its lowest 56 atoms held, in a cell of 1.12 nm² by 27.5 Å, with a dipole correction. Its k-mesh is 2×2 shifted for structures and 3×3 shifted for energies, which are extrapolated from a Gaussian smearing of 0.2 eV. Each energy had a search for lower electronic states. rev-vdW-DF2's also tested for a magnet, and the other methods have spin only where it found one. Wavenumbers are with the slab held still, so by the reduced mass the stretch of a bond to one of its atoms is too low, by up to about half where that atom is much the lighter. Reactants and products are each at their lowest found, and apart, from runs that aren't among those timed here. Atoms count as bonded within 1.22 times the sum of their covalent radii plus 0.1 Å, and hollows of different stacking aren't told apart.", "search": "The learned potential PET-MAD began 36 scans and 80 guesses with the bonds half made, and refined the lowest, which it also tried at 24 other places. Another learned potential climbed from 32 copies of the lowest tops. DFT tried 1 of the lowest paths, and a lower one may exist. Moves between sites and conformers are taken to be faster than the step. One calculator jumped between all these structures, which is the likely cause of any warning on its trajectory's energy.", "known_errors": ["Against 15 barriers of small molecules on Ru, Rh, Ir and NiAl, derived from measurements (three are those of functionals that match molecular beams, one of them RPBE), the mean absolute error was 0.41 eV (46% of the mean size) in rev-vdW-DF2, 0.50 (55%) in r²SCAN+rVV10, 0.35 (39%) in optB88-vdW and 0.16 (18%) in RPBE. On average rev-vdW-DF2 put the 7 from the gas 0.56 eV (77%) too low, the 5 splittings on the surface 0.29 eV (31%) too low and the 3 recombinations 0.28 eV (22%) too high. In rev-vdW-DF2, 29 differences between them of over 0.2 eV (0.87 on average) were 58% off, and 86% had the right sign. So rev-vdW-DF2 missed our pass mark (0.2 eV and 25%, with differences under 50% off and 85% right in sign). RPBE met it. Trends between faces are barely tested. No measured case had a halogen, a precursor or a large ligand, or was on Mo or a silicide.", "In all 26 whole reactions that were checked against tabulated enthalpies (of metal halides, carbonyls and RuO₄), all four methods put the way from the gaseous precursor to the film too far uphill, by a mean 1.6 to 1.9 eV a molecule (47% to 57% of the mean size). Their spread doesn't show this error, and how it's shared among the steps is unknown.", "A random 162 steps were searched again on PET-MAD alone, about three times as hard and from another seed. In rev-vdW-DF2 its top was over 0.1 eV lower (about 14% of a typical barrier) in 24, and that much higher in 11. Only 10 of the lower ones were converged saddles that lead to the products, and those were at most 0.5 eV lower.", "As a test of the program alone, VASP made r²SCAN+rVV10 single points on the same structures for 1099 steps of smaller fragments without spin. Its barriers differed from our DFT code's by a mean 0.004 eV (0.6% of their mean size), and by at most 0.03."], "outcome": "The top is a saddle that was converged on DFT's forces, with a negative curvature along its mode. DFT relaxations from its two sides gave the structures before and after it. Those could stop at 0.05 eV/Å, so either may be a shelf and no true minimum.", "top_above_the_reactants_eV": {"rev-vdW-DF2": 2.58, "r²SCAN+rVV10": 2.84, "optB88-vdW": 2.64, "RPBE": 2.6, "range": "0.26 eV, 10% of their mean size (0.26 eV without RPBE)"}, "reaction_energy_eV": {"rev-vdW-DF2": 1.98, "r²SCAN+rVV10": 2.14, "optB88-vdW": 1.99, "RPBE": 1.94, "range": "0.20 eV, 10% of their mean size (0.16 eV without RPBE)", "signs": "agree"}, "rates": {"about": "By transition-state theory, at kT/h over the highest in free energy of the top and the two sides, with no tunnelling, diffusion or count of equivalent paths. Where two fragments meet, a constant is per site, and is to be multiplied by both coverages. The adsorbate's atoms vibrate harmonically on a rigid slab, with imaginary modes and those under 50 cm⁻¹ raised to that, which understates the entropy of what is loosely bound.", "°C": [200, 300, 400], "forward": {"rev-vdW-DF2_zero_point_change_to_the_top_eV": -0.17, "rev-vdW-DF2_prefactor_over_the_top_at_300_°C_per_s": "1.7e+13", "log10_rate_constant_per_s": {"rev-vdW-DF2": [-12.5, -8.0, -4.8], "r²SCAN+rVV10": [-15.3, -10.2, -6.7], "optB88-vdW": [-13.1, -8.4, -5.1], "RPBE": [-12.7, -8.1, -4.8], "range": [2.8, 2.2, 1.9], "range_without_RPBE": [2.8, 2.2, 1.9]}}, "backward": {"rev-vdW-DF2_zero_point_change_to_the_top_eV": -0.04, "rev-vdW-DF2_prefactor_over_the_top_at_300_°C_per_s": "6.5e+12", "log10_rate_constant_per_s": {"rev-vdW-DF2": [6.8, 7.8, 8.6], "r²SCAN+rVV10": [5.7, 7.0, 7.9], "optB88-vdW": [6.3, 7.4, 8.2], "RPBE": [6.2, 7.4, 8.2], "range": [1.1, 0.8, 0.7], "range_without_RPBE": [1.1, 0.8, 0.7]}}}, "in_rev-vdW-DF2": {"apart": {"Ta(NH)I2*": "Ta to 1 N and 4 Ta; I to 1 Ta; N to 2 Ta", "Ta(HI)NI*": "Ta to 1 N and 4 Ta; I to 1 Ta; N to 2 Ta"}, "along_the_path": {"before": {"eV_against_the_top_on_the_structures_mesh": -1.65, "parting_N4–H5_Å": 1.03, "forming_I3–H5_Å": 3.88, "bonded": "Ta to 1 N and 3 Ta; I to 1 Ta; N to 2 Ta"}, "top": {"eV_against_the_top_on_the_structures_mesh": 0.0, "parting_N4–H5_Å": 1.87, "forming_I3–H5_Å": 1.72, "bonded": "Ta to 1 N and 3 Ta; I to 1 Ta; N to 2 Ta"}, "after": {"eV_against_the_top_on_the_structures_mesh": -0.12, "parting_N4–H5_Å": 3.14, "forming_I3–H5_Å": 1.67, "bonded": "Ta to 1 N and 3 Ta; I to 1 Ta; N to 2 Ta"}}, "at_the_top": {"bonds_to_the_slab_Å": {"Ta1–N(s)": [2.07], "Ta1–Ta(s)": [2.75, 2.82, 3.16], "I2–Ta(s)": [2.91], "N4–Ta(s)": [2.02, 2.22]}, "own_bonds_Å": {"Ta1–I2": 2.87, "Ta1–I3": 2.94, "Ta1–N4": 1.91, "I3–H5": 1.72}, "bader_charge_e": -0.75, "bader_charges_e": {"Ta1": 1.25, "I2": -0.53, "I3": -0.1, "N4": -1.46, "H5": 0.09}, "work_function_eV": {"clean": 4.28, "with_it": 3.98}, "d_band_centre_of_the_bonded_atoms_when_clean_eV": 0.9, "largest_move_of_a_slab_atom_Å": 0.18, "wavenumbers_cm-1": "518i 16 34 39 63 77 92 110 157 178 320 382 453 775 1455", "structure_Å": "Ta1 0.00 0.00 1.30; I2 -1.01 -2.52 2.22; I3 -0.55 1.65 3.67; N4 0.50 1.72 0.63; H5 0.17 2.45 2.32; Ta(s) 1.09 0.65 -1.22; Ta(s) -2.33 0.53 -0.77; Ta(s) -0.24 -2.04 -0.54; N(s) 1.44 -0.97 0.17; Ta(s) -0.18 3.24 -0.50"}}, "run_times": ["a search for a fragment's poses with the learned potential PET-MAD (101 atoms): 845 s on 16 vCPUs (Intel Xeon).", "a search for a step's saddles with the learned potential PET-MAD (101 atoms): 3,637 s on 16 vCPUs (AMD EPYC).", "rev-vdW-DF2 search for a saddle and its ends in our DFT code, with the learned potential PET-MAD choosing the steps, 2 runs (101 atoms): 1,813 to 5,096 s each on 16 vCPUs (AMD EPYC, Intel Xeon).", "rev-vdW-DF2 relaxation of a slab in our DFT code (96 atoms): 72 s on 16 vCPUs (AMD EPYC).", "rev-vdW-DF2 single point on a slab in our DFT code, with a search for lower electronic states, 3 runs (96 to 101 atoms): 88 to 674 s each on 16 vCPUs (AMD EPYC, Intel Xeon).", "r²SCAN+rVV10 single point on a slab in our DFT code, with a search for lower electronic states, 2 runs (96 to 101 atoms): 280 to 500 s each on 16 vCPUs (AMD EPYC, Intel Xeon).", "optB88-vdW single point on a slab in our DFT code, with a search for lower electronic states, 2 runs (96 to 101 atoms): 126 to 127 s each on 16 vCPUs (AMD EPYC, Intel Xeon).", "RPBE single point on a slab in our DFT code, with a search for lower electronic states, 2 runs (96 to 101 atoms): 96 to 103 s each on 16 vCPUs (Intel Xeon).", "searches for saddles and their ends with a learned potential, and not DFT (101 atoms): 40 s on one shared H100.", "rev-vdW-DF2 force constants of an adsorbate by finite differences in our DFT code (101 atoms): 1,009 s on 16 vCPUs (Intel Xeon)."]}